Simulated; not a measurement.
{"formula": "MgTi2Pt2CuZn2", "space_group": "P-4m2", "property": "plasma frequency and Fermi velocity", "method": {"name": "r²SCAN", "program": "The DFT code and BoltzTraP2 26.3.1", "known_error": "In our tests on 28 metals, its plasma frequencies missed the measured ones by 13% in the median and were mostly too high, most of all in the magnets Fe and FeSn, at 1.7 and 2.6 times the measured."}, "notes": ["BoltzTraP2 interpolated the bands from 168 irreducible k-points. The sums over the Fermi surface are at 300 K, without spin–orbit coupling. The plasma frequency is Drude's, unscreened. All electrons are taken to have one mean free path λ, which isn't calculated. Correlations that make electrons heavier are left out."], "structure": {"cell": {"a": 4.353, "c": 6.201}, "sites": [["Mg", "1a", 0, 0, 0], ["Ti", "2g", 0, 0.5, 0.2651], ["Pt", "1b", 0.5, 0.5, 0], ["Pt", "1d", 0, 0, 0.5], ["Cu", "1c", 0.5, 0.5, 0.5], ["Zn", "2g", 0, 0.5, 0.7426]], "relaxed_in": "r²SCAN", "starting_structure": "a calculated one from the Open Quantum Materials Database"}, "values": {"plasma_frequency_eV": 2.71, "rms_fermi_velocity_1e5_m_per_s": 2.76, "resistivity_times_mean_free_path_1e-16_ohm_m2": 19.6, "lowest_plasma_frequency_eV": 2.66, "highest_plasma_frequency_eV": 2.8, "resistivity_times_mean_free_path_along_best_axis_1e-16_ohm_m2": 19.6, "resistivity_times_mean_free_path_along_worst_axis_1e-16_ohm_m2": 19.6}, "ground_state": {"method": "r²SCAN", "program": "dft", "energy_above_hull_meV_per_atom": 71, "magnetic_order": "none"}, "notes_on_the_results": {"notes": ["The plasma frequency is 2.66 eV in the ab plane and 2.80 along c, with a root mean square of 2.71. On their own k-mesh, these sums have 0.54 states per eV and atom at the Fermi level."]}, "run_times": {"this_property": ["r²SCAN single point with band energies, 2 runs (8 atoms, 392 k-points): 16 s (bands at 75 k-points) and 23 s (bands at 168 k-points) on 4 vCPUs (AMD EPYC).", "r²SCAN single point with band energies (8 atoms, 392 k-points, bands at 320 k-points): 16 s on 16 vCPUs (AMD EPYC).", "BoltzTraP2, band interpolation and Boltzmann transport, 2 runs (8 atoms, 5 bands): 3 s (75 irreducible k-points) and 3 s (168 irreducible k-points) on 4 vCPUs (AMD EPYC).", "Together these used 7.3 vCPU-minutes."]}}